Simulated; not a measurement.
{"formula": "YIn4Cl7", "space_group": "C2/m", "property": "electric field gradients and quadrupole couplings", "method": {"name": "r²SCAN+rVV10", "program": "dft", "known_error": "In our tests on 74 crystals, 83 quadrupole couplings of various elements lay typically 10% from the measured ones, and within 25% four times in five, though small ones can be far off."}, "notes": ["The gradients are for atoms at rest. Vzz is the tensor's principal value of largest size. A coupling is the size of eQVzz/h, for the isotope's tabulated quadrupole moment Q (Stone, IAEA, INDC(NDS)-0833, 2021). A site's number counts its element's sites in the structure's order.", "Spin–orbit coupling is left out, which can move the gradients at and beside In. In our tests it moved some heavy elements' by next to nothing, and Bi's in Bi₂Se₃ by over half.", "The remaining notes are on the crystal's structure and ground state.", "The gap of a halide in r²SCAN+rVV10 is typically 25 to 35% too narrow, by our tests."], "values": {"sites": {"Y": {"Vzz_1e21_V_per_m2": 5.06, "asymmetry": 0.79}, "In1": {"Vzz_1e21_V_per_m2": 6.34, "asymmetry": 0.5, "isotope": "115In", "quadrupole_coupling_size_MHz": 118, "highest_NQR_line_MHz": 19.3}, "In2": {"Vzz_1e21_V_per_m2": -9.99, "asymmetry": 0.21, "isotope": "115In", "quadrupole_coupling_size_MHz": 187, "highest_NQR_line_MHz": 31.0}, "Cl1": {"Vzz_1e21_V_per_m2": 5.61, "asymmetry": 0.34, "Vzz_axis": "along b (towards a neighbouring Y)", "isotope": "35Cl", "quadrupole_coupling_size_MHz": 11.1, "highest_NQR_line_MHz": 5.65}, "Cl2": {"Vzz_1e21_V_per_m2": -3.38, "asymmetry": 0.09, "Vzz_axis": "at 87° to its shortest bond (to Y)", "isotope": "35Cl", "quadrupole_coupling_size_MHz": 6.68, "highest_NQR_line_MHz": 3.34}, "Cl3": {"Vzz_1e21_V_per_m2": -3.49, "asymmetry": 0.29, "Vzz_axis": "at 89° to its shortest bond (to Y)", "isotope": "35Cl", "quadrupole_coupling_size_MHz": 6.89, "highest_NQR_line_MHz": 3.49}, "Cl4": {"Vzz_1e21_V_per_m2": 1.42, "asymmetry": 0.35, "Vzz_axis": "towards a neighbouring In", "isotope": "35Cl", "quadrupole_coupling_size_MHz": 2.8, "highest_NQR_line_MHz": 1.43}}}, "structure": {"cell": {"a": 19.563, "b": 5.248, "c": 7.168, "beta": 106.15}, "sites": [["Y", "2a", 0, 0, 0], ["In", "4i", 0.2972, 0, 0.7782], ["In", "4i", 0.4171, 0, 0.3692], ["Cl", "2b", 0, 0.5, 0], ["Cl", "4i", 0.0807, 0, 0.3574], ["Cl", "4i", 0.1178, 0, 0.8879], ["Cl", "4i", 0.2756, 0, 0.3586]], "relaxed_in": "r²SCAN+rVV10", "starting_structure": "a calculated one from the Alexandria database"}, "ground_state": {"method": "r²SCAN+rVV10", "program": "dft", "energy_above_hull_meV_per_atom": 50, "magnetic_order": "none"}, "notes_on_the_results": {"notes": ["By Löwdin's projections, Cl1's p orbital along the axis of Vzz holds 1.75 electrons, and the two across it 1.85 each on average; Cl2's p orbital along the axis of Vzz holds 1.87 electrons, and the two across it 1.80 each on average; Cl3's p orbital along the axis of Vzz holds 1.85 electrons, and the two across it 1.80 each on average. These counts move charge from anions to cations, so they compare only between sites with like neighbours, and to about 0.03 electron. In our tests an imbalance of under 0.2 electron followed the gradient poorly."]}, "run_times": {"this_property": ["r²SCAN+rVV10 single point with electric field gradients (12 atoms, 120 k-points): 17 s on 16 vCPUs (Intel Xeon).", "r²SCAN+rVV10 single point (12 atoms, 120 k-points): 15 s on 16 vCPUs (Intel Xeon).", "Together these used 8.5 vCPU-minutes."]}}